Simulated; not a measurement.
{"formula": "ZnCr2SnO6", "space_group": "R3", "property": "surface energy and band edges", "of": {"face": "(1 1 -2 0)", "terminations": ["O, with O at 0.16 Å, O at 0.30 Å and ZnCr2Sn at 1.01 Å beneath it as cut", "O, with O at 0.19 Å, O at 0.36 Å and ZnCr2Sn at 1.04 Å beneath it as cut"]}, "method": {"name": "r²SCAN+U (U = 1 eV on Cr) on a slab, with HSE06 for the band edges that are marked so", "program": "dft", "known_error": "Magnets with a gap are untested, and on ten faces of other crystals ionisation energies were on average 0.8 eV too low in r²SCAN and 0.4 eV off in HSE06, and up to 1.7 and 1.1 too low. No slab in those tests had a U."}, "notes": ["The slab was started in the crystal's magnetic order, and no other was tried at the face.", "The band edges are the crystal's own, and leave out the face's states in the gap, which either side may hold.", "The moments are sizes, for each element's outermost atoms, however deep those lie. Each is within a sphere whose radius is about 0.4 of its atom's shortest bond, so a change in that bond at the face changes the value by that alone.", "The slab's two sides differ, so its energy and stress are their means, and any pair of numbers is in the order of the terminations.", "With a U, the d or f electrons at a face may have several states, and no other was sought.", "The slab is bare and stoichiometric. A learned potential (PET-OMat) chose its cut and starting positions, from which r²SCAN+U relaxed it, with its middle held. A reconstruction may have been missed.", "The values leave out spin–orbit coupling.", "The remaining notes are on the crystal's structure and ground state.", "In our tests on oxides, the gap in r²SCAN with a U missed measured ones by 0.5 eV on average, and was about as often too wide as too narrow.", "r²SCAN+U can choose the wrong magnetic order, or give one to a crystal that really has none."], "caution": "Some of these results are doubtful; see the notes after them.", "structure": {"cell": {"a": 5.142, "c": 13.744}, "sites": [["Zn", "3a", 0, 0, 0], ["Cr", "3a", 0, 0, 0.2149], ["Cr", "3a", 0, 0, 0.7165], ["Sn", "3a", 0, 0, 0.5111], ["O", "9b", 0.0388, 0.6853, 0.7877], ["O", "9b", 0.047, 0.3574, 0.2858]], "relaxed_in": "r²SCAN+U (U = 1 eV on Cr)", "starting_structure": "a calculated one from the Alexandria database", "slab": {"atoms": 60, "thickness_A": 15.4, "surface_cell": {"a": 5.46, "b": 7.5, "gamma": 85.3}}}, "values": {"mean_surface_energy_J_per_m2": 1.8, "ionisation_energy_eV": [6.75, 6.16], "electron_affinity_eV": [4.08, 3.49], "ionisation_energy_hse06_eV": [7.65, 7.0], "electron_affinity_hse06_eV": [3.68, 3.03], "filled_surface_states_above_valence_top_eV": 0.83, "empty_surface_states_below_conduction_bottom_eV": 0.8, "mean_tensile_surface_stress_averaged_over_directions_N_per_m": 2.4, "outer_atoms_move_out_from_slab_middle_A": [{"O": -0.06}, {"O": -0.26}], "moment_within_spheres_of_topmost_atoms_μB": [{"Cr": 2.38}, {"Cr": 2.37}], "their_moment_within_spheres_in_the_crystal_μB": [{"Cr": 2.46}, {"Cr": 2.46}]}, "ground_state": {"method": "r²SCAN+U", "program": "dft", "energy_above_hull_meV_per_atom": 104, "magnetic_order": "ferromagnetic"}, "notes_on_the_results": {"notes": ["Those differ slightly, which adds to the error of any difference between the runs, and can by itself fail a check.", "Relaxing forms new Sn–O bonds of 2.16 Å in place of severed ones.", "It moves O atoms by up to 1.1 Å, so the values are of a face that has rearranged, and may no longer end as it was cut.", "The cut breaks 9.8 Cr–O (1.98 to 2.04 Å), 4.9 Sn–O (2.02 to 2.14 Å) and 4.9 Zn–O (2.01 to 2.28 Å) bonds per nm², for the two new faces together."]}, "run_times": {"this_property": ["The learned potential PET-OMat, first guess at the structure, which DFT may not use (10 atoms): 9 s on 4 vCPUs (Intel Xeon).", "The learned potential PET-OMat, screening and relaxations of candidate slabs, 6 runs (at most 96 atoms): from 41 s (1 face) to 4.9 min (14 faces) on 16 vCPUs, summing to 12 min.", "r²SCAN+U single point, 26 runs (spin-polarised): from 19 s (40 atoms, 9 k-points, cell with vacuum) to 16 min (60 atoms, 88 k-points, cell with vacuum) on 16 vCPUs, summing to 1.9 h.", "r²SCAN+U single point, 7 runs (10 atoms, spin-polarised): from 34 s (96 k-points) to 3.5 min (360 k-points) on 4 vCPUs (Intel Xeon), summing to 7.5 min.", "r²SCAN+U single point, 2 runs (50 atoms, spin-polarised, cell with vacuum): 2.2 min (16 k-points) and 10 min (121 k-points) on 16 vCPUs (Intel Xeon).", "r²SCAN+U relaxation in a fixed cell, 9 runs (spin-polarised, cell with vacuum): from 77 s (40 atoms, 9 k-points, 6 steps) to 12 min (80 atoms, 15 k-points, 8 steps) on 16 vCPUs (Intel Xeon), summing to 39 min.", "HSE06 single point (10 atoms, 4×4×4 k-mesh, spin-polarised): 21 s on 16 vCPUs (Intel Xeon).", "r²SCAN+U single point with band energies (10 atoms, 4×4×4 k-mesh, bands at 1 k-point, spin-polarised): 15 s on 4 vCPUs (Intel Xeon).", "r²SCAN+U single point with band energies, 3 runs (spin-polarised, cell with vacuum): from 4.2 min (80 atoms, 24 k-points, bands at 22 k-points) to 5.4 min (80 atoms, 12 k-points, bands at 22 k-points) on 16 vCPUs, summing to 14 min.", "HSE06 single point, 4 runs (spin-polarised, cell with vacuum): from 4.6 min (50 atoms, 8 k-points) to 9.6 min (40 atoms, 12 k-points) on 16 vCPUs, summing to 26 min.", "Together these used 58 vCPU-hours.", "These runs were for 7 cuts of its faces together."]}}